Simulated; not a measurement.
{"formula": "CsRhTe2", "space_group": "R-3m", "property": "effective masses", "method": {"name": "r²SCAN+rVV10 without spin–orbit coupling or phonons, as the bare bands' conductivity masses, averaged over each edge's carriers at 300 K", "program": "The DFT code and BoltzTraP2 26.3.1", "known_error": "We have no test on the edges of a gap that may lie between d levels, whose masses depend strongly on the functional."}, "notes": ["A carrier's mass is the harmonic mean over directions.", "The distance to the next band is the least at one k-point, among the states within 0.1 eV of the edge.", "Spin–orbit coupling on its heavy atoms can change the masses markedly.", "Coordinates of k are in the reciprocal axes of the conventional cell.", "The remaining notes are on the crystal's structure and ground state.", "Without spin–orbit coupling, a narrow gap in r²SCAN+rVV10 of a compound of Sb, Te, Hg or Tl can be too wide as well as too narrow.", "With spin–orbit coupling a gap in r²SCAN+rVV10 is usually too narrow, so it needn't be nearer the real one than the gap without."], "caution": "Some of these results are doubtful; see the notes after them.", "structure": {"cell": {"a": 4.137, "c": 24.6}, "sites": [["Cs", "3a", 0, 0, 0], ["Rh", "3b", 0, 0, 0.5], ["Te", "6c", 0, 0, 0.2182]], "relaxed_in": "r²SCAN+rVV10", "starting_structure": "a calculated one from the Alexandria database"}, "values": {"electron_mass_mₑ": 0.27, "electron_masses_by_direction_mₑ": {"in the ab plane": 0.22, "along c": 0.47}, "electron_density_of_states_mass_mₑ": 0.93, "effective_density_of_conduction_states_at_300_K_per_cm3": 2.3e+19, "conduction_bottom_at": "near k = (0.24, 0, 0.75)", "distance_to_the_next_conduction_band_eV": 0.95, "hole_mass_mₑ": 1.0, "hole_masses_by_direction_mₑ": {"in the ab plane": 1.1, "along c": 0.94}, "hole_density_of_states_mass_mₑ": 5.9, "effective_density_of_valence_states_at_300_K_per_cm3": 3.6e+20, "valence_top_at": "near k = (0.17, 0, 0.42)", "distance_to_the_next_valence_band_eV": 0.0}, "ground_state": {"method": "r²SCAN+rVV10", "program": "dft", "energy_above_hull_meV_per_atom": 39, "magnetic_order": "none"}, "notes_on_the_results": {"notes": ["With spin–orbit coupling the valence top is at Γ, so the holes' masses may differ from these."]}, "run_times": {"this_property": ["r²SCAN+rVV10 single point with band energies, 7 runs (4 atoms, 100 k-points): from 3 s (bands at 2 k-points) to 33 s (bands at 273 k-points) on 4 vCPUs (Intel Xeon), summing to 1.7 min.", "BoltzTraP2, band interpolation and Boltzmann transport (4 atoms, 4 bands, 795 irreducible k-points): 42 s on 4 vCPUs (AMD EPYC).", "Together these used 9.5 vCPU-minutes."]}}